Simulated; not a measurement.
{"formula": "BiGeTe3", "space_group": "P-31m", "property": "large polarons", "method": {"name": "r²SCAN+rVV10, by Fröhlich's model and Feynman's solution of it, from the band masses, the Born charges and the vibrations at Γ, with the response to a field in r²SCAN", "program": "dft", "known_error": "In our tests on six simple semiconductors and halides, the electrons' coupling lay within 20% of the value that follows from measurements in five (listed by Devreese, arXiv:cond-mat/0004497) and was half of it in CuCl (whose measured phonon we took from memory), and holes, edges of d or f bands and compounds of Pb, Bi or Po weren't tested."}, "notes": ["Spin–orbit coupling is left out. Where the edge is made of the p, d or f levels of Bi or Te, it can change a mass severalfold, and the other values change with the mass.", "Masses are in electron masses, at the polar phonons' energy from each band edge, and α is the Fröhlich coupling. The model leaves out short-range forces, which can trap a carrier whatever its α.", "Here k is in the reciprocal vectors of the cell that is given.", "The remaining notes are on the crystal's structure and ground state.", "Without spin–orbit coupling, the gap in r²SCAN+rVV10 of a compound of Pb, Bi or Po can be far wider than the real one, as it is in PbTe and Bi₂Te₃.", "With spin–orbit coupling a gap in r²SCAN+rVV10 is usually too narrow, so it needn't be nearer the real one than the gap without."], "caution": "Some of these results are doubtful; see the notes after them.", "structure": {"cell": {"a": 7.359, "c": 7.258}, "sites": [["Bi", "2c", "1/3", "2/3", 0], ["Ge", "2e", 0, 0, 0.1661], ["Te", "6k", 0.3349, 0, 0.277]], "relaxed_in": "r²SCAN+rVV10", "starting_structure": "a calculated one, made by putting other elements into a structure from the Materials Project or the Crystallography Open Database and relaxing it with the learned potential PET-OMat"}, "values": {"electron_frohlich_coupling": null, "electron_polaron_binding_meV": null, "electron_polaron_mass_m_e": null, "hole_frohlich_coupling": 0.698, "hole_polaron_binding_meV": 10, "hole_polaron_mass_m_e": 0.44, "mean_longitudinal_polar_phonon_meV": 14}, "ground_state": {"method": "r²SCAN+rVV10", "program": "dft", "energy_above_hull_meV_per_atom": 0, "magnetic_order": "none"}, "notes_on_the_results": {"notes": ["ε∞ is 14.80 and ε₀ is 28.4, and 1/ε∞ − 1/ε₀, as a mean over directions, is 0.0300. The longitudinal polar modes that screen most lie between 11 and 28 meV.", "Electrons, at a point near k = (0.34, 0.33, 0.07): the conductivity mass is 0.18, and α uses ⟨√m⟩² = 0.19. Summed over the polar modes, α is 0.41, and with a mean phonon of 14 meV the length √(ħ/2mω) is 38.1 Å. The polaron is bound by 5.8 meV, and its mass is 0.20. None of these numbers for the electrons counts as a value, since in r²SCAN+rVV10 another valley, or a flat stretch of the band, lies within 0.05 eV of their edge, and the model leaves that out.", "Holes, at A: the conductivity mass is 0.37, and α uses ⟨√m⟩² = 0.52. Summed over the polar modes, α is 0.70, and with a mean phonon of 14 meV the length √(ħ/2mω) is 22.6 Å. The polaron is bound by 10.1 meV, and its mass is 0.44. With the band's anisotropy, the coupling is taken to add to the polaron's mass as α = 1.01 would in a round band. By direction and band, the masses run from about 0.14 to 1.3 or more, so one mass stands for them only roughly.", "With so narrow a calculated gap, ε∞ and a light band's mass can be far off, and the polarons' values with them.", "Spin–orbit coupling closes the gap in r²SCAN+rVV10, so these values, which leave it out, may be far off."]}, "run_times": {"this_property": ["r²SCAN+rVV10 finite-difference Γ-point phonons with their ground state (10 atoms, 5×5×5 k-mesh): 3.1 min on 16 vCPUs (Intel Xeon).", "r²SCAN DFPT permittivity and Born charges with their ground state (10 atoms, 5×5×5 k-mesh, 8×8×8 k-mesh for the field's response in a reduced basis): 4.8 min on 16 vCPUs (AMD EPYC).", "r²SCAN DFPT permittivity and Born charges with their ground state (10 atoms, 8×8×8 k-mesh, 12×12×12 k-mesh for the field's response in a reduced basis): 15 min on 32 vCPUs (AMD EPYC).", "r²SCAN+rVV10 single point with band energies, 2 runs (10 atoms, 81 k-points): 7 s (bands at 56 k-points) and 20 s (bands at 197 k-points) on 16 vCPUs (AMD EPYC).", "r²SCAN+rVV10 single point with band energies, 2 runs (10 atoms, 81 k-points, bands at 3 k-points): 21 to 30 s each on 4 vCPUs.", "Together these used 10 vCPU-hours."]}}